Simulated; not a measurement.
{"formula": "NaNpTe2O8", "space_group": "P-1", "property": "band gap", "method": {"name": "HSE06, without phonons or spin–orbit coupling, but for the values that name the coupling", "program": "dft", "known_error": "In our three tests on gaps that end in an empty f level, HSE06 without spin–orbit coupling lay 0 to 1.1 eV above the measured optical gap."}, "notes": ["The change that spin–orbit coupling makes to the gap is from HSE06 made self-consistent with it.", "Coordinates of k are in the reciprocal axes of the conventional cell."], "structure": {"cell": {"a": 5.237, "b": 5.119, "c": 7.1, "alpha": 82.67, "beta": 86.62, "gamma": 86.58}, "sites": [["Na", "1a", 0, 0, 0], ["Np", "1b", 0, 0, 0.5], ["Te", "2i", 0.4715, 0.4621, 0.2263], ["O", "2i", 0.0784, 0.2174, 0.6669], ["O", "2i", 0.2346, 0.1984, 0.2472], ["O", "2i", 0.3072, 0.7577, 0.5806], ["O", "2i", 0.3053, 0.6563, 0.9692]], "relaxed_in": "r²SCAN", "starting_structure": "a calculated one from the Alexandria database"}, "values": {"band_gap_eV": 2.24, "gap_type": "indirect, but nearly direct", "valence_top_at": "zone-boundary point k = (0, 0.5, 0.5)", "conduction_bottom_at": "zone-boundary point k = (0.5, 0.5, 0)", "least_direct_gap_eV": 2.25, "least_direct_gap_at": "zone-boundary point k = (0, 0.5, 0.5)", "band_gap_with_spin_orbit_eV": 2.04, "least_direct_gap_with_spin_orbit_eV": 2.07}, "ground_state": {"method": "r²SCAN", "program": "dft", "energy_above_hull_meV_per_atom": 82, "band_gap_eV": 0.85, "band_gap_with_spin_orbit_eV": 0.76, "magnetic_order": "none"}, "notes_on_the_results": {"notes": ["The coupling changes the ground state's gap by at most a third, and on average narrows its direct gaps by under a third of the least one, so the bands are taken not to be inverted by it."]}, "run_times": {"this_property": ["HSE06 single point with band energies, 3 runs (12 atoms): from 74 s (32 k-points, bands at 2 k-points) to 5.1 min (90 k-points, bands at 8 k-points) on 16 vCPUs (Intel Xeon), summing to 9.1 min.", "HSE06+SOC single point with band energies (12 atoms, 54 k-points, bands at 2 k-points): 20 min on 16 vCPUs (Intel Xeon).", "Together these used 7.8 vCPU-hours."]}}